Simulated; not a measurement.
{"formula": "Ba4Au9Al13", "space_group": "P-6m2", "property": "Mössbauer parameters", "of": {"nucleus": "197Au"}, "method": {"name": "r²SCAN", "program": "dft", "known_error": "Those of linear gold(I) were 11 to 38% too small, and those of square-planar gold(III) up to 1.9 mm/s off, most of all where the measured one is near zero."}, "notes": ["Spin–orbit coupling is left out, which can move the gradients at and beside Au. In our tests it moved some heavy elements' by next to nothing, and Bi's in Bi₂Se₃ by over half.", "The line was fitted to shifts from −1.47 to +2.45 mm/s, so one outside that range may be further off."], "caution": "Some of these results are doubtful; see the notes after them.", "structure": {"cell": {"a": 11.964, "c": 4.393}, "sites": [["Ba", "1a", 0, 0, 0], ["Ba", "3k", 0.463, 0.537, 0.5], ["Au", "3j", 0.2042, 0.7958, 0], ["Au", "3j", 0.5839, 0.4161, 0], ["Au", "3k", 0.8701, 0.1299, 0.5], ["Al", "1c", "1/3", "2/3", 0], ["Al", "3k", 0.1332, 0.8668, 0.5], ["Al", "3k", 0.7459, 0.2541, 0.5], ["Al", "6l", 0.3236, 0.0468, 0]], "relaxed_in": "r²SCAN", "starting_structure": "a guess, made by putting other elements into a known structure and scaling its cell"}, "values": {"sites": {"Au1": {"isomer_shift_mm_per_s": null, "quadrupole_splitting_mm_per_s": -1.0, "Vzz_1e21_V_per_m2": -8.76, "asymmetry": 0.7, "Vzz_axis": "at right angles to c (towards a neighbouring Al)"}, "Au2": {"isomer_shift_mm_per_s": null, "quadrupole_splitting_mm_per_s": 0.58, "Vzz_1e21_V_per_m2": 5.06, "asymmetry": 0.71, "Vzz_axis": "at right angles to c"}, "Au3": {"isomer_shift_mm_per_s": null, "quadrupole_splitting_mm_per_s": -1.05, "Vzz_1e21_V_per_m2": -9.91, "asymmetry": 0.15, "Vzz_axis": "along c"}}}, "ground_state": {"method": "r²SCAN", "program": "dft", "energy_above_hull_meV_per_atom": 19, "magnetic_order": "none"}, "notes_on_the_results": {"notes": ["The parameters are for atoms at rest. Velocities are for the γ ray of 77.3 keV. The splitting has the sign of eQVzz, for the ground level's tabulated quadrupole moment Q of +547 mb (Stone, IAEA, INDC(NDS)-0833, 2021). A site's number counts its element's sites in the structure's order.", "At Au1 the isomer shift comes out as +5.34 mm/s.", "At Au1, a coarser mesh of k-points changes the quadrupole splitting by 0.16 mm/s.", "At Au2 the isomer shift comes out as +4.59 mm/s.", "At Au2, a coarser mesh of k-points changes the quadrupole splitting by 0.08 mm/s.", "At Au3 the isomer shift comes out as +5.09 mm/s.", "At Au3, a coarser mesh of k-points changes the quadrupole splitting by 0.07 mm/s.", "By Löwdin's projections in the DFT code, Au1's d orbitals hold 9.55 electrons, and dxy + dx²−y² − (dxz + dyz)/2 − dz² is +0.01, with z along the axis of Vzz; Au2's d orbitals hold 9.58 electrons, and dxy + dx²−y² − (dxz + dyz)/2 − dz² is −0.05, with z along the axis of Vzz; Au3's d orbitals hold 9.52 electrons, and dxy + dx²−y² − (dxz + dyz)/2 − dz² is +0.02, with z along the axis of Vzz. These counts move charge from anions to cations, so they compare only between sites with like neighbours, and to about 0.03 electron. A positive imbalance makes Vzz more positive, but uneven p orbitals, which aren't counted, often outweigh it.", "The isomer shift is against a source in Pt, from the density at the nucleus by a straight line that is fitted to the measured shifts of 12 sites. It misses those by nearly a fifth of their range, so the shift isn't given as a value."]}, "run_times": {"this_property": ["r²SCAN single point with electric field gradients (26 atoms, 300 k-points): 69 s on 4 vCPUs (Intel Xeon).", "r²SCAN single point with electric field gradients on a coarser k-mesh as a check (26 atoms, 160 k-points): 64 s on 4 vCPUs (Intel Xeon).", "r²SCAN single point (26 atoms, 275 k-points): 80 s on 16 vCPUs (Intel Xeon).", "Together these used 30 vCPU-minutes."]}}